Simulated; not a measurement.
{"formula": "La5BiTe4", "space_group": "I4/mmm", "property": "plasma frequency and Fermi velocity", "method": {"name": "r²SCAN+rVV10", "program": "The DFT code and BoltzTraP2 26.3.1", "known_error": "In our tests on 28 metals, its plasma frequencies missed the measured ones by 13% in the median and were mostly too high, most of all in the magnets Fe and FeSn, at 1.7 and 2.6 times the measured."}, "notes": ["BoltzTraP2 interpolated the bands from 1003 irreducible k-points. The sums over the Fermi surface are at 300 K, without spin–orbit coupling. The plasma frequency is Drude's, unscreened. All electrons are taken to have one mean free path λ, which isn't calculated. Correlations that make electrons heavier are left out."], "values": {"plasma_frequency_eV": 4.21, "rms_fermi_velocity_1e5_m_per_s": 6.35, "resistivity_times_mean_free_path_1e-16_ohm_m2": 18.4, "lowest_plasma_frequency_eV": 3.91, "highest_plasma_frequency_eV": 4.34, "resistivity_times_mean_free_path_along_best_axis_1e-16_ohm_m2": 16.9, "resistivity_times_mean_free_path_along_worst_axis_1e-16_ohm_m2": 22.4}, "structure": {"cell": {"a": 4.59, "c": 32.511}, "sites": [["La", "2a", 0, 0, 0], ["La", "4e", 0, 0, 0.2006], ["La", "4e", 0, 0, 0.3998], ["Bi", "2b", 0, 0, 0.5], ["Te", "4e", 0, 0, 0.1005], ["Te", "4e", 0, 0, 0.3]], "relaxed_in": "r²SCAN+rVV10", "starting_structure": "a calculated one from the Alexandria database"}, "ground_state": {"method": "r²SCAN+rVV10", "program": "dft", "energy_above_hull_meV_per_atom": 3, "magnetic_order": "none"}, "notes_on_the_results": {"notes": ["The plasma frequency is 4.34 eV in the ab plane and 3.91 along c, with a root mean square of 4.21. On their own k-mesh, these sums have 0.58 states per eV and atom at the Fermi level.", "The resistivity times λ is 16.9 × 10⁻¹⁶ Ω m² in the ab plane and 22.4 along c, with a harmonic mean of 18.4."]}, "run_times": {"this_property": ["r²SCAN+rVV10 single point with band energies, 9 runs (10 atoms, 144 k-points): from 11 s (bands at 30 k-points) to 73 s (bands at 1,003 k-points) on 16 vCPUs (AMD EPYC), summing to 5.4 min.", "BoltzTraP2, band interpolation and Boltzmann transport, 5 runs (10 atoms): from 4 s (7 bands, 30 irreducible k-points) to 13 s (8 bands, 1,003 irreducible k-points) on 4 vCPUs (AMD EPYC), summing to 38 s.", "Together these used 89 vCPU-minutes."]}}